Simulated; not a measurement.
{"formula": "Sc2Zr2N3", "space_group": "C2/m", "property": "electric field gradients and quadrupole couplings", "method": {"name": "r²SCAN", "program": "dft", "known_error": "In our tests on 74 crystals, 83 quadrupole couplings of various elements lay typically 10% from the measured ones, and within 25% four times in five, though small ones can be far off."}, "notes": ["The gradients are for atoms at rest. Vzz is the tensor's principal value of largest size. A coupling is the size of eQVzz/h, for the isotope's tabulated quadrupole moment Q (Stone, IAEA, INDC(NDS)-0833, 2021). A site's number counts its element's sites in the structure's order."], "caution": "Some of these results are doubtful; see the notes after them.", "values": {"sites": {"Sc": {"Vzz_1e21_V_per_m2": 0.74, "asymmetry": 0.78, "Vzz_axis": "towards a neighbouring N", "isotope": "45Sc", "quadrupole_coupling_size_MHz": 3.95, "highest_NQR_line_MHz": 0.791}, "Zr": {"Vzz_1e21_V_per_m2": -6.37, "asymmetry": 0.01, "isotope": "91Zr", "quadrupole_coupling_size_MHz": 27.1, "highest_NQR_line_MHz": 8.13}, "N1": {"Vzz_1e21_V_per_m2": -1.27, "asymmetry": 0.15, "isotope": "14N", "quadrupole_coupling_size_MHz": 0.629, "highest_NQR_line_MHz": 0.496}, "N2": {"Vzz_1e21_V_per_m2": -0.41, "asymmetry": 0.37, "isotope": "14N", "quadrupole_coupling_size_MHz": 0.201, "highest_NQR_line_MHz": 0.169}}}, "structure": {"cell": {"a": 10.711, "b": 3.237, "c": 5.571, "beta": 101.11}, "sites": [["Sc", "4i", 0.3734, 0, 0.1184], ["Zr", "4i", 0.1334, 0, 0.3643], ["N", "2a", 0, 0, 0], ["N", "4i", 0.2491, 0, 0.7554]], "relaxed_in": "r²SCAN", "starting_structure": "a calculated one from the Alexandria database"}, "ground_state": {"method": "r²SCAN", "program": "dft", "energy_above_hull_meV_per_atom": 77, "magnetic_order": "none"}, "notes_on_the_results": {"notes": ["At Zr, N1 and N2, a coarser mesh of k-points may change the gradient by up to a quarter, or by 0.04 × 10²¹ V/m² where it is small."]}, "run_times": {"this_property": ["r²SCAN single point with electric field gradients, 2 runs (7 atoms): 11 s (2,000 k-points) and 20 s (4,320 k-points) on 16 vCPUs (AMD EPYC)."]}}